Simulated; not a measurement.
{"title": "PH₂* → PH* + H*, at two neighbouring top atoms (C–PH₂ and bare C) on otherwise H-covered 4H-SiC(000-1)", "sort": "decomposition of an adsorbed fragment", "process": "epitaxy on 4H-SiC from the vapour, or its doping, pretreatment or contamination", "equation": "PH₂* → PH* + H*", "surface": "H-covered 4H-SiC(000-1): the face that ends in C. Each dangling bond bears H, except at the reacting site. The site is two neighbouring top atoms (C and C), of which the first bears PH₂ and the second nothing. What it costs to uncover a site isn't counted. In the equation, * marks a group on the surface.", "series": [{"series": "decomposition of an adsorbed fragment, as the reaction changes (crystal: 4H-SiC; face: (000-1); cover of the other sites: H; site: two neighbouring top atoms; other atom's group: nothing)", "what_changes": "the reaction", "here": "PH₂* → PH* + H*, at two neighbouring top atoms (C–PH₂ and bare C)"}, {"series": "decomposition of an adsorbed fragment, as the face changes (reaction: PH₂* → PH* + H*; crystal: 4H-SiC; cover of the other sites: H; other atom's group: nothing)", "what_changes": "the face", "here": "(000-1), at two neighbouring top atoms (C–PH₂ and bare C)"}], "method": {"slab": "The slab has 8 atomic layers, and was built at the bulk's r²SCAN+rVV10 lattice constants. Its lowest two layers are held, as is the underside's ending of H. The top's reconstruction and cover were chosen, and weren't tested against others. For this record DFT relaxed all but the 36 held atoms of the slab's 121 (Si₄₈PC₄₈H₂₄), in a periodic cell of 10.65 by 10.65 Å at 120° (0.98 nm²) that is 25 Å high.", "dft": "Plane-wave PAW DFT in our DFT code, with a cutoff of 510 eV (around which the plane waves fade out), a 2×2 mesh of k-points shifted from Γ by 0.5 and 0.5 of a step, Gaussian smearing of 0.02 eV and a dipole correction. Structures were converged on r²SCAN+rVV10's own forces, to 0.03 eV/Å unless a doubt says otherwise, by our optimiser, in which a learned potential only chooses the next point. Each energy is then a single point with a search for lower electronic states, magnetic ones included. The values in HSE06-D3(BJ), rev-vdW-DF2 and RPBE are such single points on r²SCAN+rVV10's structures, and not those methods' own minima or saddles. RPBE has no dispersion term, so can put a state that dispersion binds, as it does a large adsorbed molecule, far too high.", "search": "Paths were searched with the potential PET-MAD (PET-MAD-S 1.6, learned from r²SCAN without spin), with D3(BJ) added. From 1 choice of reacting atoms it relaxed 95 poses with the bonds half made, tried to climb from 1 of them to saddles, and drove the bonds from 10 other starts, and found 11 paths, repeats included. One of the lowest paths was then tried in DFT. Each saddle has a negative curvature in DFT, and was followed down on both sides. A lower path, or another reaction altogether, may exist.", "clusters": "A value “on a cluster” is the slab's in HSE06-D3(BJ), plus the named method's less HSE06-D3(BJ)'s on C4H16PSi3, which is cut from each structure around the reacting atoms, with H on its 13 cut bonds. A gas is its own cluster. Those runs are our DFT code's, all-electron and scalar-relativistic, with the functionals in x2c-TZVPPall with added diffuse functions, and with no counterpoise correction. CCSD(T) is on restricted Hartree–Fock orbitals, with a frozen core and frozen natural orbitals, in x2c-TZVPPall, and MP2 adds the step to x2c-QZVPPall with diffuse functions, without extrapolating. Whatever the cluster leaves out, such as most of a molecule's binding by dispersion, stays the hybrid's. As a test of the cut, the change from r²SCAN+rVV10 to HSE06-D3(BJ) in the barrier differs by 0.01 eV between cluster and slab, or 2% of that value.", "zero_point_terms": "They are harmonic, from the vibrations of 8 atoms at and around the reacting bonds, with all the others held. Each is for r²SCAN+rVV10's own states, and needn't suit a method whose value is between others."}, "known_errors": ["This sort of step missed our check against measurements. Against a barrier that we estimated from the measured lifetime of SiH₃ on Si(001) and an assumed prefactor, with zero-point terms added and the lowest of our mechanisms, r²SCAN+rVV10 was 0.34 eV too low (36% of its size). On the same structures the error was 0.34 eV (37%) in HSE06-D3(BJ), 0.53 eV (56%) in rev-vdW-DF2, 0.40 eV (43%) in RPBE.", "In 94 random steps of this kind, a second search with two to four times the tries found a path more than 0.1 eV lower, or one with no barrier, in 6, where barriers averaged 1.0 eV. Six slower ones hadn't ended, and neither search can find a mechanism that wasn't among its routes.", "On our structures, mostly of non-metals, VASP's single points repeated 133 of r²SCAN+rVV10's barriers to 0.008 eV on average (1% of their mean size), and 159 reaction energies to 0.012 eV (1%). A finer k-mesh moved such values by under 0.01 eV on average (under 1%), and by 0.17 eV at most.", "Energies are electronic ones, extrapolated to no smearing, with no zero-point, thermal or entropy terms and no spin–orbit coupling. They hold for this slab and coverage, and the slab's size wasn't varied for this case."], "reacting_bonds": {"site_and_mechanism": "the group's H moves to a surface C atom that is two bonds from its site", "bonds_to_form": ["H120–C1"], "bonds_to_break": ["P119–H120"]}, "outcome": "One saddle was found on the path.", "values": [{"quantity": "barrier", "definition": "The energy of the saddle less that of the surface before the step.", "eV": {"r²SCAN+rVV10": 0.51, "CCSD(T) on a cluster": 0.62, "HSE06-D3(BJ)": 0.49, "rev-vdW-DF2": 0.4, "RPBE": 0.44, "ωB97M-V on a cluster": 0.66}, "agreement": "The slab's 3 methods with dispersion span 0.11 eV, or 22% of r²SCAN+rVV10's value.", "zero_point_term_to_add_eV": {"r²SCAN+rVV10": -0.1}}, {"quantity": "reverse barrier", "definition": "The energy of the saddle less that of the path's end.", "eV": {"r²SCAN+rVV10": 1.46, "CCSD(T) on a cluster": 1.64, "HSE06-D3(BJ)": 1.49, "rev-vdW-DF2": 1.36, "RPBE": 1.39, "ωB97M-V on a cluster": 1.66}, "agreement": "The slab's 3 methods with dispersion span 0.13 eV, or 9% of r²SCAN+rVV10's value.", "zero_point_term_to_add_eV": {"r²SCAN+rVV10": -0.13}}, {"quantity": "reaction energy", "definition": "The energy of the path's end less that of the surface before the step. It's negative where the step releases energy. The product is the minimum in which this path ends, and may not be the lowest.", "eV": {"r²SCAN+rVV10": -0.95, "CCSD(T) on a cluster": -1.02, "HSE06-D3(BJ)": -0.99, "rev-vdW-DF2": -0.96, "RPBE": -0.94, "ωB97M-V on a cluster": -1.0}, "agreement": "The slab's 3 methods with dispersion agree on the sign, and span 0.04 eV, or 4% of r²SCAN+rVV10's value. RPBE, without dispersion, has the same sign as r²SCAN+rVV10.", "zero_point_term_to_add_eV": {"r²SCAN+rVV10": 0.03}}], "rate_constants": {"about": "log₁₀ of rates in s⁻¹ over one saddle at one site, by harmonic transition-state theory. Each takes its method's energies, and r²SCAN+rVV10's quantum vibrations of the atoms that the zero-point terms cover, with those under 50 cm⁻¹ raised to that. The spread is that of the methods with dispersion. It isn't the whole error, since tunnelling, other paths, anharmonic motion and the other atoms' entropy are left out. None is given where a barrier is too low for the theory, or from a molecule that the method binds by under 3kT. They haven't been checked against measurements, and aren't rates of growth or etching.", "tables": [{"of": "From the surface before the step over the saddle.", "rates": [{"celsius": 1100, "log10_per_second": {"r²SCAN+rVV10": 11.1, "CCSD(T) on a cluster": 10.7, "HSE06-D3(BJ)": 11.2, "rev-vdW-DF2": 11.5, "RPBE": 11.4, "ωB97M-V on a cluster": 10.6}, "spread_in_decades": 0.9}, {"celsius": 1350, "log10_per_second": {"r²SCAN+rVV10": 11.4, "CCSD(T) on a cluster": 11.0, "HSE06-D3(BJ)": 11.4, "rev-vdW-DF2": 11.7, "RPBE": 11.6, "ωB97M-V on a cluster": 10.9}, "spread_in_decades": 0.8}, {"celsius": 1600, "log10_per_second": {"r²SCAN+rVV10": 11.6, "CCSD(T) on a cluster": 11.3, "HSE06-D3(BJ)": 11.6, "rev-vdW-DF2": 11.9, "RPBE": 11.8, "ωB97M-V on a cluster": 11.2}, "spread_in_decades": 0.7}]}, {"of": "Backwards from the path's end over the saddle.", "rates": [{"celsius": 1100, "log10_per_second": {"r²SCAN+rVV10": 7.7, "CCSD(T) on a cluster": 7.0, "HSE06-D3(BJ)": 7.6, "rev-vdW-DF2": 8.0, "RPBE": 7.9, "ωB97M-V on a cluster": 6.9}, "spread_in_decades": 1.1}, {"celsius": 1350, "log10_per_second": {"r²SCAN+rVV10": 8.4, "CCSD(T) on a cluster": 7.9, "HSE06-D3(BJ)": 8.4, "rev-vdW-DF2": 8.7, "RPBE": 8.7, "ωB97M-V on a cluster": 7.8}, "spread_in_decades": 0.9}, {"celsius": 1600, "log10_per_second": {"r²SCAN+rVV10": 9.0, "CCSD(T) on a cluster": 8.5, "HSE06-D3(BJ)": 8.9, "rev-vdW-DF2": 9.3, "RPBE": 9.2, "ωB97M-V on a cluster": 8.5}, "spread_in_decades": 0.8}]}]}, "states": {"about": "All of these are r²SCAN+rVV10's, unless a key names another method. An atom's number is its place in the cell, and a bonded neighbour is any atom within about 1.3 times the sum of the covalent radii, which at a saddle can be a mere contact. Energies count from the surface before the step, with any arriving gas far away. An imaginary wavenumber is from DFT's curvature along a direction that the optimiser's model gave, so its size is a lower limit. Stiff vibrations are the harmonic ones above 1300 cm⁻¹, of the atoms around the reacting bonds alone. Atoms' moments are Hirshfeld's. A slab's gap and edges are those of the whole thin slab at its k-points, surface states and underside included, so they aren't the material's own. Those points omit Γ, so they can overstate even the slab's gap, and serve only to compare states. The dipole is the whole cell's, and is positive where its positive end is on top.", "in_order": [{"state": "the surface before the step", "is": "a minimum", "energy_eV": 0.0, "lengths_Å": {"H120–C1": 2.84, "P119–H120": 1.43}, "stiff_vibrations_per_cm": [2319, 2345], "bonded_neighbours_Å": {"C1": "Si16 1.84, Si13 1.84, Si23 1.84", "P119": "H121 1.42, H120 1.43, C6 1.85", "H120": "P119 1.43"}, "bader_charges_e": {"C1": -2.31, "P119": 1.47, "H120": -0.52}, "moments_muB": {"cell": 1.0, "C1": 0.59}, "gap_eV": {"r²SCAN+rVV10": 1.33, "HSE06-D3(BJ)": 1.98}, "band_edges_from_the_vacuum_eV": {"r²SCAN+rVV10": {"highest_filled": -4.64, "lowest_empty": -3.31}, "HSE06-D3(BJ)": {"highest_filled": -5.0, "lowest_empty": -3.03}}, "dipole_e_Å": 0.86}, {"state": "the path's start", "is": "a minimum", "energy_eV": 0.0, "lengths_Å": {"H120–C1": 2.84, "P119–H120": 1.43}}, {"state": "the saddle", "is": "a saddle", "energy_eV": 0.51, "lengths_Å": {"H120–C1": 1.61, "P119–H120": 1.65}, "angles_deg": {"P119–H120–C1": 141}, "imaginary_wavenumber_per_cm": 1402, "stiff_vibrations_per_cm": [2332], "bonded_neighbours_Å": {"C1": "Si16 1.85, Si13 1.86, Si23 1.87", "P119": "H121 1.43, H120 1.65, C6 1.85, Si16 2.86", "H120": "P119 1.65"}, "bader_charges_e": {"C1": -2.3, "P119": 1.05, "H120": -0.04}, "moments_muB": {"cell": 1.0, "C1": 0.38, "P119": 0.31}, "gap_eV": {"r²SCAN+rVV10": 1.16, "HSE06-D3(BJ)": 1.78}, "dipole_e_Å": 0.86}, {"state": "the path's end", "is": "a minimum", "energy_eV": -0.95, "lengths_Å": {"H120–C1": 1.1, "P119–H120": 3.17}, "stiff_vibrations_per_cm": [2311, 2991], "bonded_neighbours_Å": {"C1": "H120 1.10, Si16 1.87, Si13 1.87, Si23 1.87", "P119": "H121 1.43, C6 1.83", "H120": "C1 1.10"}, "bader_charges_e": {"C1": -2.2, "P119": 0.98, "H120": 0.01}, "moments_muB": {"cell": 1.0, "P119": 0.72}, "gap_eV": {"r²SCAN+rVV10": 1.56, "HSE06-D3(BJ)": 2.19}, "dipole_e_Å": 0.85}]}, "structures": {"about": "Positions in Å of the reacting groups and the atoms that hold them, with the vacuum along +z. The slab is periodic in its plane, so two bonded atoms may be printed a cell apart. The minima and saddles are r²SCAN+rVV10's.", "the path's start": "C1 3.55 0.00 15.49; C6 3.55 3.07 15.69; Si13 1.76 0.00 15.05; Si16 4.45 1.55 15.05; Si23 4.44 -1.55 15.05; P119 3.45 3.08 17.54; H120 3.36 1.68 17.77; H121 4.84 3.10 17.86", "the saddle": "C1 3.55 0.05 15.59; C6 3.54 3.03 15.68; Si13 1.77 0.01 15.06; Si16 4.46 1.54 14.97; Si23 4.43 -1.52 15.10; P119 3.40 2.50 17.44; H120 3.47 0.93 16.94; H121 4.77 2.57 17.83", "the path's end": "C1 3.55 0.00 15.64; C6 3.54 3.08 15.69; Si13 1.77 0.00 15.05; Si16 4.44 1.53 15.05; Si23 4.44 -1.54 15.05; P119 3.45 3.07 17.52; H120 3.55 0.00 16.74; H121 4.85 3.10 17.80"}, "run_times": ["relaxations with the learned potential PET-MAD and D3(BJ) (121 atoms): 35 s on 8 vCPUs (AMD EPYC).", "search for the step's paths with the learned potential PET-MAD and D3(BJ) (121 atoms): 333 s on 16 vCPUs (Intel Xeon).", "r²SCAN+rVV10 relaxation in our DFT code, with the learned potential PET-MAD choosing the steps (121 atoms): 161 s on 16 vCPUs (AMD EPYC).", "r²SCAN+rVV10 single point in our DFT code, with a search for lower electronic states, 4 runs (121 atoms): 168 to 248 s each on 16 vCPUs (Intel Xeon).", "r²SCAN+rVV10 search for saddles and their ends in our DFT code, with the learned potential PET-MAD choosing the steps (121 atoms): 710 s on 16 vCPUs (AMD EPYC).", "rev-vdW-DF2 single point in our DFT code, with a search for lower electronic states (121 atoms): 108 s on 16 vCPUs (AMD EPYC).", "RPBE single point in our DFT code, with a search for lower electronic states (121 atoms): 76 s on 16 vCPUs (AMD EPYC).", "HSE06-D3(BJ) single point in our DFT code, with a search for lower electronic states (121 atoms): 22 s on one H100.", "rev-vdW-DF2 single points on 2 structures in our DFT code, with a search for lower electronic states (121 atoms): 305 s on 16 vCPUs (Intel Xeon).", "RPBE single points on 2 structures in our DFT code, with a search for lower electronic states (121 atoms): 613 s on 16 vCPUs (Intel Xeon).", "HSE06-D3(BJ) single points on 2 structures in our DFT code, with a search for lower electronic states (121 atoms): 782 s on 16 vCPUs (Intel Xeon 6975P-C).", "r²SCAN+rVV10 force constants by finite differences in our DFT code, 3 runs (121 atoms): 722 to 1,071 s each on 16 vCPUs (AMD EPYC, Intel Xeon).", "single points of a molecule or a capped cluster in HSE06-D3(BJ), ωB97M-V, r²SCAN+rVV10, in a triple-zeta basis, in our DFT code, 3 runs (24 atoms): 36 to 57 s each on 8 vCPUs (AMD EPYC).", "CCSD(T) of a molecule or a capped cluster in a triple-zeta basis, with MP2 in a quadruple-zeta one, in our DFT code, 3 runs (24 atoms): 1,769 to 2,324 s each on 16 vCPUs (AMD EPYC, Intel Xeon)."]}